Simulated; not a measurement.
{"formula": "Cs3AcU2Te6", "space_group": "C2/m", "property": "relaxed structure and formation energy", "method": {"name": "r²SCAN+rVV10", "program": "dft", "known_error": "On compounds of Pa to Cm in our tests, with or without rVV10, it missed over 50 measured formation enthalpies by 0.07 to 0.08 eV per atom and 147 volumes by 2.2% on average."}, "notes": ["A learned potential took the relaxation's first steps, and DFT finished it. No distortion of lower symmetry was looked for, except any that an order of spins or orbitals brings, so the crystal may be unstable against one.", "The values with spin–orbit coupling rest on a further run, with no atom moved and the spins started along c. All the others leave it out. With Pa to Cm we haven't tested the coupling's effect on the formation energy against measurement, and it can differ much between functionals and between programs.", "The hull is built from a list of measured and predicted phases of these elements, in the same method. Most of those were relaxed by a learned potential and then loosely by DFT, which in a few left the potential's cell as it was.", "In our tests the cohesive energies of Th to Cm missed by up to 1 eV per atom.", "A label such as Cs1 counts that element's sites, in the structure's order.", "The formation energy is relative to bcc Cs, fcc Ac, α-U and trigonal Te.", "Our list of phases has no other structure of this formula, so none was compared.", "A partly filled 5f shell has several states in r²SCAN, and a calculation can end in one that is up to 0.1 eV per atom above the lowest, with another gap and another ranking of the magnetic orders.", "The moments on uranium are the spins alone, without the orbital moment, which opposes the spin and is usually as large or larger. The real moments on uranium, and their order, may be quite different, or they may vanish.", "Actinium and uranium have no stable isotopes, so this crystal is radioactive.", "Its two gaps alone don't show whether spin–orbit coupling has inverted the bands.", "With spin–orbit coupling a gap in r²SCAN+rVV10 is usually too narrow, unless the bands are inverted, so it needn't be nearer the real one than the gap without.", "r²SCAN+rVV10 can choose the wrong magnetic order, or give one to a crystal that really has none."], "caution": "Some of these results are doubtful; see the notes after them.", "structure": {"cell": {"a": 8.179, "b": 14.16, "c": 9.287, "beta": 107.08}, "sites": [["Cs", "2a", 0, 0, 0], ["Cs", "4g", 0, 0.337, 0], ["Ac", "2d", 0, 0.5, 0.5], ["U", "4h", 0, 0.1671, 0.5], ["Te", "4i", 0.2212, 0, 0.6981], ["Te", "8j", 0.2391, 0.3277, 0.6999]], "relaxed_in": "r²SCAN+rVV10", "before_relaxation": {"source": "a calculated one from the Alexandria database", "space_group": "C2/m", "cell": {"a": 8.132, "b": 14.085, "c": 9.378, "beta": 106.83}, "sites": [["Cs", "2a", 0, 0, 0], ["Cs", "4g", 0, 0.3373, 0], ["Ac", "2d", 0, 0.5, 0.5], ["U", "4h", 0, 0.1672, 0.5], ["Te", "4i", 0.2154, 0, 0.6942], ["Te", "8j", 0.2401, 0.3255, 0.6959]]}}, "values": {"formation_energy_eV_per_atom": -1.429, "energy_above_hull_meV_per_atom": null, "cohesive_energy_eV_per_atom": 4.2, "band_gap_eV": 0.4, "gap_is_direct": false, "least_direct_gap_eV": 0.42, "density_g_per_cm3": 6.03, "volume_Å3_per_atom": 42.84, "magnetic_order": "ferromagnetic", "kind_of_order_is_decided_in_this_method": false, "net_moment_μB_per_formula_unit": 6.0, "formation_energy_with_spin_orbit_eV_per_atom": -1.401, "band_gap_with_spin_orbit_eV": 0.23, "dimensions_of_bonding": 3, "is_polar": false, "nearest_neighbours_Å": {"U–Te": 3.21, "Ac–Te": 3.32, "Cs–Te": 3.76}, "neighbours": {"Cs1": "6 Te (2 at 3.76 and 4 at 3.84 Å) [CsTe₆ octahedron, angles 75 to 105°]", "Cs2": "6 Te (2 at 3.78, 2 at 3.83 and 2 at 3.85 Å) [CsTe₆ octahedron, angles 75 to 106°]", "Ac": "6 Te (2 at 3.32 and 4 at 3.33 Å) [AcTe₆ octahedron, angles 86 to 94°]", "U": "6 Te at 3.21 Å [UTe₆ octahedron, angles 85 to 93°]", "Te1": "2 U at 3.21 Å, 1 Ac at 3.32 Å and 3 Cs (1 at 3.76 and 2 at 3.83 Å)", "Te2": "2 U at 3.21 Å, 1 Ac at 3.33 Å and 3 Cs (1 at 3.78, 1 at 3.84 and 1 at 3.85 Å)"}, "lowest_mixture_of_other_formulas": null, "energy_above_that_mixture_meV_per_atom": null}, "notes_on_the_results": {"notes": ["Through its 6 Te, Ac shares edges with 6 U. Through its 6 Te, U shares edges with 3 Ac and 3 U. That count leaves out Cs.", "The magnetic order is undecided, since the lowest states are too close to rank with confidence.", "The gap depends on the order: in r²SCAN+rVV10 and on the same k-points, another state, with opposed spins and no net moment, has a gap that is 0.08 eV wider.", "The band gap is indirect, from a point near k = (0.66, 0.04, −0.52) to the zone-boundary point k = (0, 1, 0). Both edges of the gap belong to the majority spin. The least direct gap within one spin lies at the zone-boundary point k = (0.5, 0.5, −0.5). Here k is in the reciprocal axes of the conventional cell.", "In r²SCAN+rVV10, a gap as narrow as this crystal's is often half the real one, or less.", "A run with spin–orbit coupling can settle in several states, so it was started both afresh and from the saved density of a run without the coupling. The start from the density gives the values with the coupling, since it ended 18 meV per uranium atom below the fresh start, which had a gap of 0.18 eV. These starts can't rule out a still lower state. Each run that read the density was on the DFT code, and its time includes a repeat of the run that saved it."]}, "run_times": {"relaxation_and_ground_state": ["The learned potential PET-OMat, first guess at the structure, which DFT may not use (12 atoms): 9 s on 4 vCPUs (AMD EPYC).", "r²SCAN+rVV10 single point, 19 runs (spin-polarised): from 75 s (12 atoms, 42 k-points, light settings) to 50 min (48 atoms, 12 k-points, light settings) on 16 vCPUs (Intel Xeon), summing to 2.7 h.", "r²SCAN+rVV10 single point (12 atoms, 36 k-points, light settings): 56 s on 4 vCPUs (Intel Xeon).", "r²SCAN+rVV10 single point (48 atoms, 25 k-points, spin-polarised): 43 min on 32 vCPUs (Intel Xeon).", "r²SCAN+rVV10 relaxation, 3 runs (12 atoms, spin-polarised): from 4.9 min (84 k-points, 4 steps) to 13 min (36 k-points, 8 steps) on 16 vCPUs (Intel Xeon), summing to 27 min.", "r²SCAN+rVV10 relaxation, 2 runs (spin-polarised, 4 steps): 26 min (24 atoms, 50 k-points) and 2.0 h (48 atoms, 25 k-points) on 32 vCPUs (Intel Xeon).", "r²SCAN+rVV10 relaxation, with its SCF unconverged, 2 runs (spin-polarised): 16 min (24 atoms, 50 k-points) and 55 min (48 atoms, 25 k-points) on 16 vCPUs (Intel Xeon).", "r²SCAN+rVV10 single point with band energies, 4 runs (12 atoms, spin-polarised): from 3.5 min (3×3×3 k-mesh, bands at 17 k-points) to 10 min (100 k-points, bands at 109 k-points) on 16 vCPUs, summing to 26 min.", "r²SCAN+rVV10+SOC single point with band energies, 4 runs (12 atoms, 3×3×3 k-mesh): from 6.5 min (bands at 17 k-points) to 41 min (with a search for the band edges over many further k-points) on 16 vCPUs (Intel Xeon), summing to 82 min.", "Together these used 198 vCPU-hours."]}}